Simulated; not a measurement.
{"formula": "LaNiRhP2", "space_group": "P4/nmm", "property": "band gap", "method": {"name": "HSE06, without phonons or spin–orbit coupling", "program": "dft", "known_error": "In our tests HSE06 closed several narrow gaps, of up to 0.3 eV, and an optical one of 0.75 eV. A zero can also be false where the real crystal has a lower symmetry."}, "structure": {"origin_choice": 2, "cell": {"a": 4.182, "c": 9.375}, "sites": [["La", "2c", 0.25, 0.25, 0.2463], ["Ni", "2a", 0.75, 0.25, 0], ["Rh", "2c", 0.25, 0.25, 0.6124], ["P", "2b", 0.75, 0.25, 0.5], ["P", "2c", 0.25, 0.25, 0.8769]], "relaxed_in": "r²SCAN", "starting_structure": "a calculated one from the Open Quantum Materials Database"}, "values": {"band_gap_eV": 0.0}, "ground_state": {"method": "r²SCAN", "program": "dft", "energy_above_hull_meV_per_atom": 30, "band_gap_eV": 0.0, "magnetic_order": "none"}, "run_times": {"this_property": ["HSE06 single point with band energies (10 atoms, 147 k-points, bands at 9 k-points): 19 s on 16 vCPUs (AMD EPYC)."]}}